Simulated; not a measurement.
{"formula": "C15H15ClO6", "space_group": "P2_1", "property": "relaxed structure and formation energy", "method": {"name": "r²SCAN+rVV10", "program": "dft", "known_error": "On molecular and organic crystals with hydrogen in our tests, none with a Hubbard U, it put 14 formation energies 0.1 eV per atom below their measured enthalpies, and made volumes 5% too small, on average. Its competing phases and elements may have used any of our builds. Put on one zero, their energies agreed within 0.13 meV per atom in nine of ten, but about one magnetic run in fifty ended in another state."}, "notes": ["The hull is built from a list of measured and predicted phases of these elements, in the same method. Most of those were relaxed by a learned potential and then loosely by DFT, which in a few left the potential's cell as it was.", "The formation energy leaves out zero-point energy, which matters with so much hydrogen.", "The cohesive energy is relative to free atoms, and not to free molecules.", "An organic compound can lie far above the hull and still keep, since its bonds change only over high barriers.", "The groups are judged by their atoms' distances, and leave out bonds to metals.", "A label such as C1 counts that element's sites, in the structure's order.", "The formation energy is relative to graphite, H₂ molecules, O₂ molecules and Cl₂ molecules.", "Our list of phases has no other structure of this formula, so none was compared.", "In a crystal of molecules, the gap in r²SCAN+rVV10 was typically 35 to 45% narrower than by G₀W₀ in our tests."], "values": {"formation_energy_eV_per_atom": -0.359, "energy_above_hull_meV_per_atom": 226, "cohesive_energy_eV_per_atom": 4.93, "band_gap_eV": 4.39, "gap_is_direct": false, "least_direct_gap_eV": 4.41, "density_g_per_cm3": 1.51, "volume_Å3_per_atom": 9.71, "magnetic_order": "none", "covalent_groups_of_non_metals_per_formula_unit": {"C15H15ClO6": 1}, "dimensions_of_bonding": 0, "is_polar": true, "nearest_neighbours_Å": {"C–H": 1.08, "C–O": 1.2, "C–C": 1.38, "C–Cl": 1.74}, "neighbours": {"C1, C2, C3 and C6": "1 H at 1.08 to 1.09 Å and 2 C at 1.38 to 1.40 Å (C–C–C 119 to 121°)", "C4": "2 C at 1.38 and 1.39 Å (122° apart) and 1 Cl at 1.74 Å", "C5": "3 H at 1.09 Å and 1 C at 1.51 Å", "C7": "3 C (1 at 1.39, 1 at 1.40 and 1 at 1.51 Å)", "C8, C13 and C15": "2 O at 1.20 to 1.34 Å (122 to 126° apart) and 1 C at 1.51 to 1.52 Å", "C9": "2 H at 1.09 Å (110° apart), 1 O at 1.46 Å and 1 C at 1.51 Å (O–C–C 111°)", "C10 and C11": "1 H at 1.09 Å and 3 C at 1.51 to 1.56 Å", "C12": "3 H (1 at 1.08 and 2 at 1.09 Å) and 1 O at 1.44 Å", "C14": "1 H at 1.09 Å, 1 O at 1.43 Å and 2 C at 1.52 and 1.56 Å", "H1, H2, H3, H4, H5, H6, H7, H8, H9, H10, H11, H12, H13, H14 and H15": "1 C at 1.08 to 1.09 Å", "O1, O2 and O5": "1 C at 1.20 to 1.21 Å", "O3, O4 and O6": "2 C at 1.33 to 1.46 Å (111 to 116° apart)", "Cl": "1 C at 1.74 Å"}, "lowest_mixture_of_other_formulas": [{"formula": "C", "share_of_atoms": 0.392}, {"formula": "(H3O)Cl·3H2O", "space_group": "P2_1", "share_of_atoms": 0.378, "formation_energy_eV_per_atom": -1.045, "structure_is_by_analogy": true}, {"formula": "H2O", "space_group": "R-3", "share_of_atoms": 0.162, "formation_energy_eV_per_atom": -1.067, "structure_is_from": "the Materials Project"}, {"formula": "CH4", "space_group": "I-43m", "share_of_atoms": 0.068, "formation_energy_eV_per_atom": -0.258, "structure_is_from": "the Materials Project"}], "energy_above_that_mixture_meV_per_atom": 226}, "structure": {"cell": {"a": 9.197, "b": 8.451, "c": 9.262, "beta": 93.48}, "sites": [["C", "2a", 0.0247, 0, 0.2482], ["C", "2a", 0.0357, 0.1599, 0.9863], ["C", "2a", 0.0932, 0.6591, 0.9426], ["C", "2a", 0.0955, 0.5822, 0.8108], ["C", "2a", 0.1252, 0.4219, 0.3464], ["C", "2a", 0.1518, 0.0006, 0.1749], ["C", "2a", 0.1599, 0.0838, 0.0452], ["C", "2a", 0.2669, 0.1158, 0.698], ["C", "2a", 0.2883, 0.4152, 0.3746], ["C", "2a", 0.3044, 0.0929, 0.9772], ["C", "2a", 0.3105, 0.1935, 0.8406], ["C", "2a", 0.3334, 0.9245, 0.5307], ["C", "2a", 0.3689, 0.3161, 0.1549], ["C", "2a", 0.4258, 0.1728, 0.0764], ["C", "2a", 0.4681, 0.2478, 0.8451], ["H", "2a", 0.018, 0.9376, 0.3498], ["H", "2a", 0.0367, 0.2212, 0.8836], ["H", "2a", 0.0752, 0.3124, 0.3812], ["H", "2a", 0.0817, 0.5201, 0.4072], ["H", "2a", 0.0957, 0.4418, 0.2319], ["H", "2a", 0.1903, 0.7162, 0.9893], ["H", "2a", 0.2232, 0.8777, 0.514], ["H", "2a", 0.2465, 0.9366, 0.2194], ["H", "2a", 0.2453, 0.3008, 0.8487], ["H", "2a", 0.3188, 0.3858, 0.4866], ["H", "2a", 0.3412, 0.5249, 0.3444], ["H", "2a", 0.3526, 0.0143, 0.4496], ["H", "2a", 0.344, 0.9738, 0.9548], ["H", "2a", 0.413, 0.8301, 0.5275], ["H", "2a", 0.481, 0.0897, 0.1506], ["O", "2a", 0.169, 0.1613, 0.6153], ["O", "2a", 0.3432, 0.4402, 0.0935], ["O", "2a", 0.3537, -0.0066, 0.6731], ["O", "2a", 0.3511, 0.2863, 0.2932], ["O", "2a", 0.4665, 0.8016, 0.2522], ["O", "2a", 0.4704, 0.7309, 0.0203], ["Cl", "2a", 0.2526, 0.5897, 0.7152]], "relaxed_in": "r²SCAN+rVV10", "before_relaxation": {"source": "a measured one from the Crystallography Open Database", "space_group": "P2_1", "cell": {"a": 9.14, "b": 8.793, "c": 9.402, "beta": 91.94}, "sites": [["C", "2a", 0.0232, 0, 0.2443], ["C", "2a", 0.0373, 0.1699, 0.9952], ["C", "2a", 0.0928, 0.6642, 0.9316], ["C", "2a", 0.0966, 0.5829, 0.8071], ["C", "2a", 0.1218, 0.4202, 0.3418], ["C", "2a", 0.1521, 0.0055, 0.1693], ["C", "2a", 0.1615, 0.0926, 0.0464], ["C", "2a", 0.2666, 0.1262, 0.7016], ["C", "2a", 0.2849, 0.4137, 0.3665], ["C", "2a", 0.308, 0.104, 0.9756], ["C", "2a", 0.3137, 0.2013, 0.8406], ["C", "2a", 0.3238, 0.9354, 0.5376], ["C", "2a", 0.3705, 0.3212, 0.1482], ["C", "2a", 0.4288, 0.1826, 0.0703], ["C", "2a", 0.4724, 0.2515, 0.8405], ["H", "2a", 0.0174, 0.941, 0.3285], ["H", "2a", 0.0414, 0.227, 0.9097], ["H", "2a", 0.0786, 0.323, 0.3694], ["H", "2a", 0.0814, 0.5022, 0.3991], ["H", "2a", 0.099, 0.4395, 0.2408], ["H", "2a", 0.1776, 0.7159, 0.9675], ["H", "2a", 0.2241, 0.8944, 0.5313], ["H", "2a", 0.2348, 0.9488, 0.2027], ["H", "2a", 0.2514, 0.2934, 0.8538], ["H", "2a", 0.3078, 0.3979, 0.469], ["H", "2a", 0.3284, 0.5119, 0.3384], ["H", "2a", 0.3356, 0.0117, 0.4628], ["H", "2a", 0.3417, 0.9989, 0.9526], ["H", "2a", 0.3942, 0.8528, 0.5251], ["H", "2a", 0.4751, 0.1086, 0.1389], ["O", "2a", 0.1695, 0.1723, 0.6242], ["O", "2a", 0.347, 0.4404, 0.0893], ["O", "2a", 0.3497, 0.0053, 0.6757], ["O", "2a", 0.3496, 0.2902, 0.2844], ["O", "2a", 0.4605, 0.8008, 0.2575], ["O", "2a", 0.466, 0.738, 0.0281], ["Cl", "2a", 0.2564, 0.5832, 0.7101]]}}, "measured": ["Measured at 100 K: a = 9.140 Å, b = 8.793 Å, c = 9.402 Å and β = 91.94° (Journal of the American Chemical Society, 2012; COD 4119012). The relaxed volume is 4.8% smaller. In the measured cell, the relaxed fractional coordinates put every atom but H within 0.13 Å of its measured place, and every H within 0.25 Å. A measured place of H is often rough, above all where it was found with X-rays, which hardly see H and put it too near the atom that it is bonded to."], "notes_on_the_results": {"notes": ["DFT reaches this structure both by itself and after a learned potential has taken the relaxation's first steps. No distortion of lower symmetry was looked for, except any that an order of spins or orbitals brings, so the crystal may be unstable against one.", "The strongest bonds, judged by their lengths, form separate C₁₅H₁₅O₆Cl groups, and the shortest contact between those is H–O at 2.33 Å. Between atoms other than H it is O–O at 2.82 Å.", "No moments survive from a start with parallel spins.", "The band gap is indirect, from the zone-boundary point k = (0.5, 0, 0) to the zone-boundary point k = (0.5, 0, −0.5). The least direct gap lies at the zone-boundary point k = (0.5, 0, −0.5). Here k is in the reciprocal axes of the conventional cell."]}, "run_times": {"relaxation_and_ground_state": ["The learned potential PET-MAD, first guess at the structure, which DFT may not use (74 atoms): 40 s on 4 vCPUs (Intel Xeon).", "r²SCAN+rVV10 single point, 2 runs (74 atoms, 16 k-points, spin-polarised): 31 to 34 s each on 16 vCPUs (Intel Xeon).", "r²SCAN+rVV10 relaxation, 4 runs (74 atoms): from 26 s (3×3×3 k-mesh, 2 steps) to 50 s (54 k-points, 2 steps) on 16 vCPUs, summing to 2.6 min.", "r²SCAN+rVV10 single point with band energies, 3 runs (74 atoms, 3×3×3 k-mesh): from 66 s (bands at 22 k-points) to 82 s (bands at 70 k-points) on 16 vCPUs (Intel Xeon), summing to 3.7 min.", "Together these used 2.0 vCPU-hours."]}}